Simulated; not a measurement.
{"step": "SiClF3* → SiClF2* + F*", "face": "Mo₅Si₃(110)", "about": "Part of a network of reactions for the thermal atomic layer deposition of Mo5Si3 on itself. The slab was cut from the crystal at rev-vdW-DF2's lattice (a = 9.661, c = 4.905 Å), and is 6.8 Å thick, with its lowest 39% of atoms held and Si outermost. In rev-vdW-DF2 it had the lowest surface energy of 18 endings of 3 low-index faces that aren't polar, each in its smallest cell, at chemical potentials midway between those of the film's equilibria with its two neighbouring solids. In rev-vdW-DF2's tests of this slab with Cl, CO and an adatom, a finer k-mesh than the energies' moved an energy of adsorption by up to 0.01 eV (0.7%), a wider cell (where the site was the same) by 0.010 eV (0.5%), and more held layers by 0.11 eV (5.8%), where the percentages are of those energies' mean size.", "method": "Plane-wave PAW DFT in our DFT code. rev-vdW-DF2 made the structures and vibrations, from starts that learned potentials proposed, and r²SCAN+rVV10, optB88-vdW and RPBE are single points on those structures. optB88-vdW is close kin to rev-vdW-DF2, so their agreement shows little, and RPBE has no dispersion, so it binds large fragments too weakly. A star marks what is adsorbed. Each fragment is alone in its cell on a clean face, where a film that grows is crowded and rough. Energies are electronic, with no zero-point energy unless they say so. The slab is Mo30Si24, with its lowest 21 atoms held, in a cell of 1.01 nm² by 25 Å, with a dipole correction. Its k-mesh is 2×2 shifted for structures and 3×3 for energies, which are extrapolated from a Gaussian smearing of 0.2 eV. Each energy had a search for lower electronic states. rev-vdW-DF2's also tested for a magnet, and the other methods have spin only where it found one. Wavenumbers are with the slab held still, so by the reduced mass the stretch of a bond to one of its atoms is too low, by up to about half where that atom is much the lighter. Reactants and products are each at their lowest found, and apart, from runs that aren't among those timed here. For a metal complex that any cycle doses, a whole silane, H2, O2, O3 and N2O, that is only among the forms in which it lands from the gas. Free molecules and solids were relaxed in rev-vdW-DF2 too, in cells and meshes of their own, and each method has one cutoff for them and the slab. Atoms count as bonded within 1.22 times the sum of their covalent radii plus 0.1 Å, and hollows of different stacking aren't told apart.", "search": "The learned potential PET-MAD began 18 scans and 40 guesses with the bonds half made, and refined the lowest, which it also tried at 24 other places. Another learned potential climbed from 32 copies of the lowest tops. DFT tried 3 of the lowest paths, and a lower one may exist. Moves between sites and conformers are taken to be faster than the step. One calculator jumped between all these structures, which is the likely cause of any warning on its trajectory's energy.", "known_errors": ["Against 15 barriers of small molecules on Ru, Rh, Ir and NiAl, derived from measurements (three are those of functionals that match molecular beams, one of them RPBE), the mean absolute error was 0.41 eV (46% of the mean size) in rev-vdW-DF2, 0.50 (55%) in r²SCAN+rVV10, 0.35 (39%) in optB88-vdW and 0.16 (18%) in RPBE. On average rev-vdW-DF2 put the 7 from the gas 0.56 eV (77%) too low, the 5 splittings on the surface 0.29 eV (31%) too low and the 3 recombinations 0.28 eV (22%) too high. In rev-vdW-DF2, 29 differences between them of over 0.2 eV (0.87 on average) were 58% off, and 86% had the right sign. So rev-vdW-DF2 missed our pass mark (0.2 eV and 25%, with differences under 50% off and 85% right in sign). RPBE met it. Trends between faces are barely tested. No measured case had a halogen, a precursor or a large ligand, or was on Mo or a silicide.", "A random 162 steps were searched again on PET-MAD alone, about three times as hard and from another seed. In rev-vdW-DF2 its top was over 0.1 eV lower (about 14% of a typical barrier) in 24, and that much higher in 11. Only 10 of the lower ones were converged saddles that lead to the products, and those were at most 0.5 eV lower.", "As a test of the program alone, VASP made r²SCAN+rVV10 single points on the same structures for 1099 steps of smaller fragments without spin. Its barriers differed from our DFT code's by a mean 0.004 eV (0.6% of their mean size), and by at most 0.03."], "outcome": "The top is a saddle that was converged on DFT's forces, with a negative curvature along its mode. DFT relaxations from its two sides gave the structures before and after it. Those could stop at 0.05 eV/Å, so either may be a shelf and no true minimum. It's the highest point of a path of several stages, not all of which DFT followed. The reactants are still whole on both sides of this saddle, so it only changes how they're bound. A further search went on from there towards the products, and its top lies 0.08 eV lower in rev-vdW-DF2, though that is no converged saddle.", "top_above_the_reactants_eV": {"rev-vdW-DF2": 0.79, "r²SCAN+rVV10": 0.83, "optB88-vdW": 0.81, "RPBE": 1.07, "range": "0.28 eV, 32% of their mean size (0.04 eV without RPBE)"}, "top_above_the_free_molecule_eV": {"rev-vdW-DF2": 0.52, "r²SCAN+rVV10": 0.52, "optB88-vdW": 0.45, "RPBE": 1.2, "range": "0.75 eV, 112% of their mean size (0.07 eV without RPBE)", "signs": "agree"}, "reaction_energy_eV": {"rev-vdW-DF2": -0.54, "r²SCAN+rVV10": -0.48, "optB88-vdW": -0.49, "RPBE": -0.09, "range": "0.45 eV, 113% of their mean size (0.06 eV without RPBE)", "signs": "agree"}, "rates": {"about": "By transition-state theory, at kT/h over the highest in free energy of the top and the two sides, with no tunnelling, diffusion or count of equivalent paths. Where two fragments meet, a constant is per site, and is to be multiplied by both coverages. The adsorbate's atoms vibrate harmonically on a rigid slab, with imaginary modes and those under 50 cm⁻¹ raised to that, which understates the entropy of what is loosely bound.", "°C": [200, 300, 400], "forward": {"rev-vdW-DF2_zero_point_change_to_the_top_eV": -0.03, "rev-vdW-DF2_prefactor_over_the_top_at_300_°C_per_s": "4.1e+11", "log10_rate_constant_per_s": {"rev-vdW-DF2": [3.5, 4.9, 5.9], "r²SCAN+rVV10": [3.1, 4.6, 5.7], "optB88-vdW": [3.3, 4.8, 5.8], "RPBE": [0.5, 2.5, 3.8], "range": [3.0, 2.4, 2.1], "range_without_RPBE": [0.4, 0.3, 0.2]}}, "backward": {"rev-vdW-DF2_zero_point_change_to_the_top_eV": 0.0, "rev-vdW-DF2_prefactor_over_the_top_at_300_°C_per_s": "3.6e+12", "log10_rate_constant_per_s": {"rev-vdW-DF2": [-1.7, 0.8, 2.5], "r²SCAN+rVV10": [-1.4, 1.0, 2.8], "optB88-vdW": [-1.3, 1.1, 2.8], "RPBE": [0.2, 2.3, 3.8], "range": [1.9, 1.5, 1.3], "range_without_RPBE": [0.4, 0.3, 0.3]}}, "from_the_gas": {"about": "Of an ideal gas that is trapped at every collision, and then either leaves or takes this step, on 15 sites a nm².", "collisions_per_site_and_s_at_10_Pa": [7400.0, 6700.0, 6200.0], "log10_chance_per_collision": {"rev-vdW-DF2": [-9.8, -8.7, -7.9], "r²SCAN+rVV10": [-9.8, -8.7, -7.9], "optB88-vdW": [-9.1, -8.1, -7.3], "RPBE": [-17.1, -14.7, -13.0], "range": [8.0, 6.6, 5.7], "range_without_RPBE": [0.7, 0.6, 0.6]}}}, "in_rev-vdW-DF2": {"apart": {"SiClF3*": "no bond to the slab", "F*": "F to 1 Si", "SiClF2*": "Si to 1 Mo; Cl to 1 Mo"}, "along_the_path": {"before": {"eV_against_the_top_on_the_structures_mesh": -0.73, "parting_Si2–F4_Å": 1.58, "bonded": "no bond to the slab"}, "top": {"eV_against_the_top_on_the_structures_mesh": 0.0, "parting_Si2–F4_Å": 1.72, "bonded": "Si to 1 Si; F to 1 Mo"}, "after": {"eV_against_the_top_on_the_structures_mesh": -0.1, "parting_Si2–F4_Å": 1.98, "bonded": "Si to 1 Si; F to 1 Mo"}}, "at_the_top": {"bonds_to_the_slab_Å": {"Si2–Si(s)": [2.63], "F4–Mo(s)": [2.31]}, "own_bonds_Å": {"F1–Si2": 1.6, "Si2–F3": 1.6, "Si2–F4": 1.72, "Si2–Cl5": 2.12}, "bader_charge_e": -0.4, "bader_charges_e": {"F1": -0.85, "Si2": 2.85, "F3": -0.84, "F4": -0.86, "Cl5": -0.7}, "work_function_eV": {"clean": 4.92, "with_it": 5.82}, "d_band_centre_of_the_bonded_atoms_when_clean_eV": -0.32, "largest_move_of_a_slab_atom_Å": 0.09, "wavenumbers_cm-1": "55i 24 46 66 89 110 200 234 291 306 367 463 580 799 879", "structure_Å": "F1 0.00 0.00 2.63; Si2 1.39 -0.75 2.38; F3 1.54 -1.79 3.59; F4 0.93 -2.04 1.33; Cl5 2.97 0.49 3.03; Si(s) 1.83 0.42 0.07; Mo(s) 1.32 -1.98 -0.95"}}, "notes": ["SiClF3* is taken as it lands from the gas, with no full bond from its Si to the slab. A form with one may be much lower, and may be the one in which it lands on another face.", "In RPBE the reactant lies above the free molecule at this structure, so that method's rates here mean little."], "run_times": ["a search for a fragment's poses with the learned potential PET-MAD (59 atoms): 793 s on 16 vCPUs (Intel Xeon).", "a search for a step's saddles with the learned potential PET-MAD, 2 runs (59 atoms): 1,001 to 1,577 s each on 16 vCPUs (Intel Xeon).", "rev-vdW-DF2 search for a saddle and its ends in our DFT code, with the learned potential PET-MAD choosing the steps, 3 runs (59 atoms): 391 to 662 s each on 16 vCPUs (AMD EPYC).", "rev-vdW-DF2 relaxation of a slab in our DFT code (54 atoms): 20 s on 16 vCPUs (AMD EPYC).", "rev-vdW-DF2 single point on a slab in our DFT code, with a search for lower electronic states, 3 runs (54 to 59 atoms): 17 to 255 s each on 16 vCPUs (AMD EPYC, Intel Xeon).", "r²SCAN+rVV10 single point on a slab in our DFT code, with a search for lower electronic states, 2 runs (54 to 59 atoms): 51 to 210 s each on 16 vCPUs (AMD EPYC, Intel Xeon).", "optB88-vdW single point on a slab in our DFT code, with a search for lower electronic states, 2 runs (54 to 59 atoms): 41 to 118 s each on 16 vCPUs (Intel Xeon).", "RPBE single point on a slab in our DFT code, with a search for lower electronic states, 2 runs (54 to 59 atoms): 27 to 41 s each on 16 vCPUs (AMD EPYC, Intel Xeon).", "searches for saddles and their ends with a learned potential, and not DFT (59 atoms): 27 s on one shared H100.", "rev-vdW-DF2 force constants of an adsorbate by finite differences in our DFT code (59 atoms): 227 s on 16 vCPUs (AMD EPYC)."]}